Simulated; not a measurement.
{"fragment": "RhCl(CO)2", "formula": "RhC2O2Cl", "covered_by": "Cl*, 12 in the cell, or 7.6 a nm²", "face": "MnP-type RhSi(011)", "about": "Part of a network of reactions for the thermal atomic layer deposition of RhSi on itself. The slab was cut from the crystal at rev-vdW-DF2's lattice (a = 5.570, b = 3.107, c = 6.393 Å), and is 7.0 Å thick, with its lowest 50% of atoms held and Si outermost. In rev-vdW-DF2 it had the lowest surface energy of 38 endings of 9 low-index faces that aren't polar, each in its smallest cell, at chemical potentials midway between those of the film's equilibria with its two neighbouring solids. In rev-vdW-DF2's tests of this slab with Cl, CO and an adatom, a finer k-mesh than the energies' moved an energy of adsorption by up to 0.02 eV (1.2%), and more held layers by 0.05 eV (3.8%), where the percentages are of those energies' mean size. The film is taken to be this form of the crystal, though it may grow in another, or be amorphous.", "method": "Plane-wave PAW DFT in our DFT code. rev-vdW-DF2 made the structures and vibrations, from starts that learned potentials proposed, and r²SCAN+rVV10, optB88-vdW and RPBE are single points on those structures. optB88-vdW is close kin to rev-vdW-DF2, so their agreement shows little. RPBE has no dispersion, so it binds large fragments too weakly, to the slab and to each other. A star marks what is adsorbed. Energies are electronic, with no zero-point energy unless they say so. PET-MAD ran with D3 dispersion. The slab is Rh48Si48, with its lowest 48 atoms held, in a cell of 1.58 nm² by 27.5 Å, with a dipole correction. Its k-mesh is 2×2 shifted for structures and 2×2 shifted for energies, which are extrapolated from a Gaussian smearing of 0.2 eV. Each energy had a search for lower electronic states. rev-vdW-DF2's also tested for a magnet, and the other methods have spin only where it found one. In a bond or a structure the slab's atoms are marked (s) and the layer's (l), and z is from the slab's highest atom under the layer alone. Atoms count as bonded within 1.22 times the sum of their covalent radii plus 0.1 Å, and hollows of different stacking aren't told apart. Wavenumbers are with the slab held still, so by the reduced mass the stretch of a bond to one of its atoms is too low, by up to about half where that atom is much the lighter. The layer is held still too, so the stretch of a heavy atom's bond to one of its light atoms can be several times too low. The layer's copies are spectators, and whatever the equation names is added to them. Every structure has that same count, which stay whole on the slab but are arranged anew, and its energy is taken against the layer alone, as its own search arranged it, which needn't be the lowest way. What is added can squeeze the spectators into the rest of a small cell, which can cost more than on a wide face at this coverage. Only a metal atom that is added, bare or in a complex, may bond to spectators, and not if one of its ligands is their like. Any other bond to one counts as another species, and so as another step. Whether such a layer would form, or last at a process's temperature, isn't tested here.", "the_layer_alone_in_rev-vdW-DF2": {"copies_by_their_bonds": {"Cl to 1 Si": 8, "Cl to 2 Rh": 4}}, "known_errors": ["Against 9 binding energies of H, O and small molecules on Ru, Rh and Ir, derived from measurements, the mean absolute error was 0.33 eV (29% of the mean size) in rev-vdW-DF2, 0.49 (43%) in r²SCAN+rVV10, 0.33 (29%) in optB88-vdW and 0.29 (25%) in RPBE. In rev-vdW-DF2, all of them were too strong. RPBE's error is mostly that of NH₃ and two alkanes, which it binds too weakly or not at all. In rev-vdW-DF2, 7 differences between them of over 0.2 eV (0.61 on average) were 25% off, and 100% had the right sign. So rev-vdW-DF2 missed our pass mark (0.2 eV and 25%, with differences under 50% off and 85% right in sign). Trends between faces are barely tested. No measured case had a halogen, a precursor or a large ligand, or was on Mo or a compound.", "In all 26 whole reactions that were checked against tabulated enthalpies (of metal halides, carbonyls and RuO₄), all four methods put the way from the gaseous precursor to the film too far uphill, by a mean 1.6 to 1.9 eV a molecule (47% to 57% of the mean size). Their spread doesn't show this error, and how it's shared among the steps is unknown.", "That check is of clean faces. Among spectators only two values were checked, water's binding among O on Ru and CO's barrier to burning among O on Rh (with 0.44 of a layer, against the measured 0.5), and the mean absolute error was 0.18 eV (20% of the mean size) in rev-vdW-DF2, 0.33 (37%) in r²SCAN+rVV10, 0.18 (21%) in optB88-vdW and 0.27 (30%) in RPBE. These are too few for a pass.", "A lower arrangement may exist. A fragment that is no step's reactant has seldom had such a start.", "Of 161 random states and tops on covered faces, a search twice as long from another seed found one lower by over 0.1 eV for 29 (18%), by 1.12 eV at most, and only a higher one for 25. It found one for 1 of the 2 that had none.", "In 14 random cases with no spin in the narrower cells, VASP's r²SCAN+rVV10 gave the saddles' heights over their two ends within 0.008 eV of this program's on average (1.0% of their mean size), and 0.04 eV at worst."], "search": "The learned potential PET-MAD relaxed 56 starts, and then 48 changes to the lowest. The starts brought the free molecule down onto the layer or into a hole in it, or took its poses from the clean face, so a lower form may lie behind a barrier. Some were set aside, as it bonded to a spectator (23 starts); one of the slab's atoms left its site (1 start). Another learned potential relaxed the lowest again. DFT relaxed 6 of the proposed structures.", "reaction": "RhCl(CO)2(g) → RhCl(CO)2*", "its_energy_eV": {"covered": {"rev-vdW-DF2": -2.09, "r²SCAN+rVV10": -2.35, "optB88-vdW": -1.94, "RPBE": 0.66, "range": "3.01 eV, 171% of their mean size (0.41 eV without RPBE)", "signs": "differ, but only by RPBE's"}, "clean": {"rev-vdW-DF2": -3.52, "r²SCAN+rVV10": -3.83, "optB88-vdW": -3.46, "RPBE": -2.0}}, "rise_from_the_clean_face_eV": {"rev-vdW-DF2": 1.43, "r²SCAN+rVV10": 1.48, "optB88-vdW": 1.51, "RPBE": 2.66, "range": "1.23 eV, 69% of their mean size (0.08 eV without RPBE)", "signs": "agree"}, "in_rev-vdW-DF2": {"bonded": "Rh to 4 Rh and 2 Si; C to 1 Rh (×2); Cl to 1 Si", "bonded_on_the_clean_face": "Rh to 4 Rh and 2 Si; C to 1 Rh (×2); Cl to 1 Si", "bonds_to_the_slab_Å": {"Rh1–Si(s)": [2.31, 2.34], "Rh1–Rh(s)": [2.69, 2.74, 2.75, 2.85], "C2–Rh(s)": [2.1], "C4–Rh(s)": [2.27], "Cl6–Si(s)": [2.14]}, "own_bonds_Å": {"Rh1–C2": 2.0, "C2–O3": 1.17, "Rh1–C4": 1.95, "C4–O5": 1.16, "Rh1–Cl6": 2.66}, "bader_charge_e": -1.17, "bader_charges_e": {"Rh1": -0.16, "C2": 0.84, "O3": -1.06, "C4": 0.87, "O5": -1.06, "Cl6": -0.61}, "work_function_eV": {"the_layer_alone": 6.03, "with_it": 6.07}, "to_the_nearest_spectators_Å": ["O3–Cl(l) 2.84", "O5–Cl(l) 2.92", "O5–Cl(l) 3.13"], "structure_Å": "Rh1 0.00 0.00 0.58; C2 -1.69 -0.83 1.25; O3 -1.95 -1.34 2.27; C4 0.21 1.78 1.35; O5 0.57 2.33 2.31; Cl6 1.70 -1.25 2.20; Si(s) -0.16 0.04 -1.76; Rh(s) -2.43 -0.32 -0.64; Rh(s) 1.95 1.15 -1.16; Rh(s) -0.73 2.27 -0.65; Rh(s) -0.38 -2.31 -0.87; Si(s) 1.87 -1.25 0.06; Cl(l) -4.78 -1.46 2.12; Cl(l) -0.94 4.82 2.13; Cl(l) 2.22 4.68 1.06"}, "doubts": ["Some of these results are doubtful; see the notes after them."], "notes_on_the_results": {"doubts": ["In rev-vdW-DF2 1 of 6 starts of RhCl(CO)2* didn't stay as they were. The lowest of those bonded to a spectator, or changed or pushed off one, 1.44 eV above the given state.", "On PET-MAD 30 of 112 starts of RhCl(CO)2* on the clean face broke up, so it may split as it lands. Its state is only the lowest that stayed whole."]}, "run_times": ["a search for a fragment's layers with the learned potential PET-MAD (116 atoms): 2,883 s on 16 vCPUs (AMD EPYC).", "anneals by molecular dynamics, and relaxations with a learned potential, and not DFT (108 atoms): 26 s on one shared H100.", "relaxations with a learned potential, and not DFT, 2 runs (108 to 114 atoms): 1 to 2 s each on one shared H100.", "rev-vdW-DF2 relaxation of a slab in our DFT code, 11 runs (108 to 114 atoms): 94 to 1,187 s each on 16 vCPUs (AMD EPYC, Intel Xeon).", "rev-vdW-DF2 single point on a slab in our DFT code, with a search for lower electronic states, 6 runs (108 to 114 atoms): 49 to 384 s each on 16 vCPUs (AMD EPYC).", "a search for a fragment's poses with the learned potential PET-MAD (102 atoms): 1,365 s on 16 vCPUs (AMD EPYC).", "a search for a fragment's poses among spectators with the learned potential PET-MAD (114 atoms): 1,030 s on 16 vCPUs (Intel Xeon).", "r²SCAN+rVV10 single point on a slab in our DFT code, with a search for lower electronic states, 3 runs (108 to 114 atoms): 192 to 596 s each on 16 vCPUs (AMD EPYC, Intel Xeon).", "optB88-vdW single point on a slab in our DFT code, with a search for lower electronic states, 3 runs (108 to 114 atoms): 38 to 123 s each on 16 vCPUs (AMD EPYC, Intel Xeon).", "RPBE single point on a slab in our DFT code, with a search for lower electronic states, 3 runs (108 to 114 atoms): 42 to 71 s each on 16 vCPUs (AMD EPYC, Intel Xeon).", "rev-vdW-DF2 force constants of an adsorbate by finite differences in our DFT code (114 atoms): 976 s on 16 vCPUs (AMD EPYC).", "rev-vdW-DF2 relaxation with a molecule's height held in our DFT code, with the learned potential PET-MAD choosing the steps (114 atoms): 640 s on 16 vCPUs (Intel Xeon)."]}